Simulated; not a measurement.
{"formula": "HfS2", "space_group": "P-3m1", "property": "point defect", "of": {"defect": "V on Hf's site"}, "method": {"name": "r²SCAN+rVV10 supercell at one k-point, searched from several starting structures in PBEsol, relaxed in VASP, given its energies by single points in our DFT code, corrected for its size, and set against HSE06's band edges, with VASP's changes of energy in a larger supercell of 108 atoms", "program": "VASP 6.6.1 for the supercells' structures, with our DFT code for their energies, our DFT code for the band edges and the permittivity, and pydefect 0.10.1 for the correction", "known_error": "Twenty-nine levels of Ti to Cu, nearly all in tetrahedral semiconductors, were 0.2 eV from measured ones on average, but both in gaps of over 3.5 eV were 0.8 too high; formation energies were 0.5 eV off for Schottky and Frenkel pairs, nearly all in halides, and a like calculation of neutral oxygen vacancies was 0.8 eV off; those tests had no larger supercell. All those tests but the oxygen vacancies' had VASP's energies for the supercells, and not our DFT code's. The cells weren't relaxed again in our DFT code, which would usually change the energies only slightly. A capture's relaxation and emission peak are more sensitive to that."}, "notes": ["Charges from +1 to −3 were calculated, in a supercell of 54 atoms whose images lie 10.9 Å apart. There, at one mean-value k-point, away from Γ, VASP relaxed 25 defect structures with PBEsol, and then, with r²SCAN+rVV10, the best at each charge that the defect held. A relaxation stops, often at its first step in the second functional, once it is predicted to gain under 4 meV more in the first or 8 meV in the second, and that gain is counted. One that runs out of steps may have up to 50 meV left. The size correction (after Kumagai and Oba) uses a static permittivity of 5 to 36 by axis.", "Where V has a partly filled d or f shell, its levels are less sure, since r²SCAN misplaces such a shell.", "Only the nearest neighbours are listed, so longer bonds may be left out.", "The remaining notes are on the crystal's structure and ground state.", "The gap in r²SCAN+rVV10 is typically 20 to 30% too narrow, by our tests."], "caution": "The crystal's structure or ground state is in some doubt; see the notes after the results.", "values": {"host_band_gap_eV": 1.86, "stable_charges": [1, 0, -1, -2], "transition_levels": [{"charges": "+1/0", "above_valence_band_eV": 0.31, "below_conduction_band_eV": 1.55}, {"charges": "0/-1", "above_valence_band_eV": 0.66, "below_conduction_band_eV": 1.19}, {"charges": "-1/-2", "above_valence_band_eV": 1.5, "below_conduction_band_eV": 0.36}], "formation_energy_with_fermi_level_at_valence_band_top_eV": {"+1": 0.45, "0": 0.75, "-1": 1.42, "-2": 2.92}, "formation_energy_with_fermi_level_in_mid_gap_eV": 0.49, "growth_for_these_energies": {"favours_the_defect": "most", "chemical_potentials_from_elements_at_0_K_eV": {"V": -2.92, "Hf": -5.11}, "in_equilibrium_with": ["solid HfS₃ from the Materials Project", "solid V₅S₈ from the Materials Project"]}, "unpaired_electrons": {"+1": 0, "0": 1, "-1": 2, "-2": 3}, "capture_of_a_carrier": {"charge_before": 0, "captures": "electron", "zero_phonon_line_eV": 1.2, "relaxation_energy_eV": 0.43, "mean_phonon_energy_meV": 33, "huang_rhys_factor": null, "classical_barrier_to_nonradiative_capture_eV": null, "emission_peak_if_radiative_eV": 0.76, "emission_width_at_300_K_eV": 0.37}}, "structure": {"cell": {"a": 3.63, "c": 5.88}, "sites": [["Hf", "1a", 0, 0, 0], ["S", "2d", "1/3", "2/3", 0.2445]], "relaxed_in": "r²SCAN+rVV10", "starting_structure": "a calculated one from the Materials Project"}, "ground_state": {"method": "r²SCAN+rVV10", "program": "our DFT code", "energy_above_hull_meV_per_atom": 0, "magnetic_order": "none"}, "notes_on_the_results": {"notes": ["Aligned by the mean electrostatic potential, HSE06's valence-band top lies 0.30 eV below r²SCAN+rVV10's, and its conduction-band bottom 0.20 eV above r²SCAN+rVV10's, whose gap is 1.35 eV with the supercell's settings. These values leave out spin–orbit coupling, which hardly changes the ground state's gap. Unless it is said below, a deep level stays put while those edges move, so its depth changes by that edge's shift.", "The formation energies and levels are from single points in our DFT code with r²SCAN+rVV10, at the same k-point, on the structures that VASP relaxed: the perfect cell's and the defect's at charges of +1, 0, −1 and −2. The elements' energies are our DFT code's too, as the chemical potentials are. The structures, the spins, the orbitals that decide which states count, the changes in the larger supercell and the relaxation that follows a capture are VASP's. So are r²SCAN's own gap and band edges above. Any other structure's energy is VASP's, plus the two codes' difference at the nearest of those charges.", "With r²SCAN+rVV10, VASP also relaxed the states that are stable or nearly so in a larger supercell, of 108 atoms whose images lie 13.9 Å apart, and corrected them likewise. That changed their energies by −0.07 eV at +1, +0.02 eV at 0, −0.06 eV at −1 and −0.16 eV at −2. The results include those changes, while the structures, the relaxation that follows a capture and any other state's energy are the first cell's. Counting from the valence-band top, the first cell alone gave (+1/0) at 0.22 eV; (0/−1) at 0.74 eV; (−1/−2) at 1.61 eV. A still larger cell might move (−1/−2) by up to as much again, either way.", "At a charge of +1, it has 6 S at 2.24 to 2.59 Å, where Hf had 6 S at 2.54 Å, and lies 0.3 Å off the site. At a charge of 0, with one unpaired electron and 84% of the atoms' spin on one V, it has 6 S at 2.29 to 2.55 Å, where Hf had 6 S at 2.54 Å. At a charge of −1, with two unpaired electrons and 92% of the atoms' spin on one V, it has 6 S at 2.47 to 2.51 Å, where Hf had 6 S at 2.54 Å. At a charge of −2, with three unpaired electrons and 85% of the atoms' spin on one V, it has 6 S at 2.51 Å, where Hf had 6 S at 2.54 Å.", "At a charge of 0 the defect can capture an electron from the conduction-band bottom, which frees 1.20 eV. The atoms then move, by 2.3 amu^½ Å in mass-weighted distance, and give 0.43 eV to phonons, so the emission peaks at 0.76 eV. Of that relaxation, 0.19 eV is the correction for the cell's size, mostly for the ions' polarisation beyond it. The motion and its forces are only those within the cell. By the forces that set off that motion, the phonons' mean energy is 33 meV. That makes the band 0.28 eV wide at half its height in the cold, and 0.37 eV at 300 K. The classical barrier to capture and the Huang–Rhys factor are too sensitive to the small forces that were left on the initial structure to be given. Any error in HSE06's gap passes into these energies. Stiff modes rule the phonons' mean energy, so a Huang–Rhys factor made from it would be a lower bound. This isn't the light of a transition within V's own d or f shells, which wasn't calculated. In our tests in GaN, this method's emission peaks were 0.15 to 0.9 eV too low.", "These further numbers aren't settled. A state at a charge of −3 isn't counted, since some of the charge is in a band. If it is counted, then by r²SCAN+rVV10's own states, at +1, 0, −1, −2 and −3, (−2/−3) lies 0.20 eV below the conduction-band bottom. A carrier in a wide orbital is counted from its band edge there, and moves with it from r²SCAN to HSE06. The energy of so spread an electron depends on the cell. At its one k-point, the perfect crystal's lowest empty level lies 0.23 eV above the conduction-band bottom.", "With the Fermi level less than 0.44 eV below the conduction-band bottom its energy is below zero, so it would form until it had pushed the Fermi level back.", "The remaining notes are on the crystal's structure and ground state.", "Only estimates put some other structures of this formula higher, so one may still be lower. They rest on stored DFT results in our DFT code's r²SCAN, shifted by a fit to the scale of our DFT code's r²SCAN+rVV10. Only the shift depends on structures that a learned potential relaxed."]}, "run_times": {"this_property": ["Our DFT code, r²SCAN single point, 2 runs (3 atoms): 3 s (196 k-points) and 5 s (700 k-points) on 4 vCPUs (AMD EPYC).", "Our DFT code, r²SCAN single point with band energies, 3 runs (3 atoms): from 4 s (320 k-points, bands at 4 k-points) to 6 s (196 k-points, bands at 119 k-points) on 4 vCPUs (AMD EPYC), summing to 15 s.", "Our DFT code, HSE06 single point with band energies (3 atoms, 288 k-points, bands at 4 k-points): 27 s on 16 vCPUs (AMD EPYC).", "Our DFT code, r²SCAN DFPT Γ-point phonons, permittivity and Born charges with their ground state (3 atoms, 288 k-points, 288-point k-mesh for the density and further k-points of its own for the field's response): 22 s on 4 vCPUs (AMD EPYC).", "pydefect, finite-size charge corrections, 30 runs: 1 to 4 s each on 4 vCPUs, summing to 77 s.", "Our DFT code, r²SCAN+rVV10 single point, 5 runs (54 atoms, 1 k-point): from 31 s (charged cell) to 1.7 min (spin-polarised, charged cell) on 4 vCPUs (Intel Xeon), summing to 6.3 min.", "Our DFT code, r²SCAN+rVV10 single point with band energies (3 atoms, 320 k-points, bands at 4 k-points): 9 s on 4 vCPUs (Intel Xeon).", "Its runs, timed or not, include those on the perfect crystal, and any on an element, but not those behind its hull of competing phases."]}}